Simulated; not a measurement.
{"formula": "BaMgAg4In2", "space_group": "R-3m", "property": "Bader charges", "method": {"name": "r²SCAN, with Bader's analysis of the density", "program": "our DFT code", "known_error": "In our tests on over 100 crystals, our DFT code's and VASP's mean charges of an element differed by 0.01 e in the median, and by about 0.3 e at most, in perchlorates, where our DFT code's match a calculation with all the electrons."}, "notes": ["Sites are numbered by element in the order of the structure's list, and are given only where an element's atoms differ by 0.05 e or more.", "A Bader charge is not an oxidation state: in a salt it's usually smaller, and in an alloy it also counts how the atoms share the space.", "Our own script averages the atoms' charges, and gives any maximum of the density on a bond between two like atoms of a non-metal or metalloid to those atoms.", "Electrons between the atoms, as in an electride, count as an atom's unless the density has a maximum there."], "values": {"mean_charges_e": {"Ba": 1.27, "Mg": 1.56, "Ag": -0.73, "In": 0.04}, "charges_of_unlike_sites_e": {"Ag1": -0.68, "Ag2": -0.78}, "mean_basin_volumes_Å3": {"Ba": 29.8, "Mg": 6.2, "Ag": 25.9, "In": 25.1}}, "structure": {"cell": {"a": 4.722, "c": 29.508}, "sites": [["Ba", "3a", 0, 0, 0], ["Mg", "3b", 0, 0, 0.5], ["Ag", "6c", 0, 0, 0.1382], ["Ag", "6c", 0, 0, 0.4082], ["In", "6c", 0, 0, 0.2396]], "relaxed_in": "r²SCAN", "starting_structure": "a calculated one from the Alexandria database"}, "ground_state": {"method": "r²SCAN", "program": "our DFT code", "energy_above_hull_meV_per_atom": 93, "magnetic_order": "none"}, "run_times": {"this_property": ["Our DFT code, r²SCAN single point with Bader charges (8 atoms, 578 k-points): 30 s on 4 vCPUs (AMD EPYC)."]}}